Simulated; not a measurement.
{"formula": "LiCo2O4", "space_group": "C2/c", "property": "band gap and magnetic moments under pressure", "method": {"name": "r²SCAN+U (U = 2.3 eV on Co), from cells of slightly less and more volume with the shape and atoms relaxed, at 0 K", "program": "dft", "known_error": "In our tests of r²SCAN on nine mostly stiff crystals without moments, the gap's dE/d ln V was on average 1.0 eV from the measured one and its dE/dP 7 meV per GPa, though a soft crystal's error per GPa can be many times that, and those tests say nothing of a magnet's slopes."}, "notes": ["The remaining notes are on the crystal's structure and ground state.", "In our tests on oxides, the gap in r²SCAN with a U missed measured ones by 0.5 eV on average, and was about as often too wide as too narrow.", "r²SCAN+U can choose the wrong magnetic order, or give one to a crystal that really has none.", "With a U, an order of the d orbitals can distort a crystal far more than it really does."], "caution": "Some of these results are doubtful; see the notes after them.", "values": {"gap_slope_with_pressure_meV_per_GPa": null, "gap_slope_with_log_volume_eV": null, "least_direct_gap_slope_with_log_volume_eV": null, "log_moment_slope_with_log_volume": 0.94, "hydrostatic_bulk_modulus_GPa": 162}, "structure": {"cell": {"a": 7.908, "b": 7.907, "c": 5.656, "beta": 134.32}, "sites": [["Li", "4e", 0, 0.3799, 0.25], ["Co", "4a", 0, 0, 0], ["Co", "4c", 0.25, 0.25, 0], ["O", "8f", 0.0002, 0.2408, 0.5297], ["O", "8f", 0.2238, 0.0156, 0.9671]], "relaxed_in": "r²SCAN+U (U = 2.3 eV on Co)", "starting_structure": "a calculated one from the Open Quantum Materials Database"}, "ground_state": {"method": "r²SCAN+U", "program": "dft", "energy_above_hull_meV_per_atom": 7, "band_gap_eV": 1.5, "magnetic_order": "antiferromagnetic"}, "notes_on_the_results": {"notes": ["With 2% less and more volume (steps of 0.02 in ln V), and the shape and atoms relaxed, in the same magnetic order, the pressure changes by +3.38 and −3.11 GPa, which is a bulk modulus of 162 GPa. Each 1% of volume changes a by 0.36%, b by 0.35% and c by 0.33%, and the angles too.", "The r²SCAN+U gap changes by −16 meV when squeezed and by −8 meV when stretched. Those make no single slope. The squeezed side alone gives a dE/d ln V of 0.82 eV and the stretched side −0.38, and neither counts as a result.", "The least direct gap changes by −25 meV when squeezed and by +1 meV when stretched. Those make no single slope. The squeezed side alone gives a dE/d ln V of 1.26 eV and the stretched side 0.04, and neither counts as a result.", "The integral of the spin density's size, which is 0.20 μB per atom, changes by −1.81% when squeezed and by +1.95% when stretched, so d ln m/d ln V is 0.94.", "The remaining notes are on the crystal's structure and ground state.", "The crystal's relaxation began in space group Fd-3m with 14 atoms in the primitive cell, and didn't keep that symmetry."]}, "run_times": {"this_property": ["r²SCAN+U relaxation in a fixed cell, 7 runs (28 atoms, 150 k-points, spin-polarised): from 32 s (1 step) to 2.1 min (5 steps) on 16 vCPUs (AMD EPYC), summing to 10 min.", "r²SCAN+U single point with band energies, 3 runs (28 atoms, 150 k-points, spin-polarised): from 42 s (bands at 60 k-points) to 51 s (bands at 63 k-points) on 16 vCPUs (AMD EPYC), summing to 2.3 min.", "Together these used 3.3 vCPU-hours."]}}